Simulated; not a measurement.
{"formula": "Gd4Al4O11", "space_group": "P1", "property": "Mössbauer parameters", "of": {"nucleus": "155Gd"}, "method": {"name": "r²SCAN", "program": "dft", "known_error": "In our tests its isomer shifts missed 17 measured ones by 0.02 mm/s on average, of a range of 0.7."}, "notes": ["The parameters are for atoms at rest. Velocities are for the γ ray of 86.5 keV. The coupling is eQVzz, for the ground level's tabulated quadrupole moment Q of +1270 mb (Stone, IAEA, INDC(NDS)-0833, 2021). A site's number counts its element's sites in the structure's order.", "The isomer shift is against a source in SmPd₃, from the density at the nucleus by a straight line that is fitted to the measured shifts of 17 sites. Thirteen of those sites are in closely related silicides, and none is in an oxide. In our tests on three metals, Vzz was 0.4 to 1.6 times the measured one.", "Spin–orbit coupling is left out, which can move the gradients at and beside Gd. In our tests it moved some heavy elements' by next to nothing, and Bi's in Bi₂Se₃ by over half.", "The gradients are those of the magnetic state, whose order, uneven filling of the orbitals or slight distortion can give a site a gradient or an asymmetry that the structure's symmetry forbids.", "The remaining notes are on the crystal's structure and ground state.", "The gap in r²SCAN is typically 20 to 30% too narrow, by our tests.", "r²SCAN can choose the wrong magnetic order, or give one to a crystal that really has none."], "caution": "The crystal's structure or ground state is in some doubt; see the notes after the results.", "values": {"sites": {"Gd1": {"isomer_shift_mm_per_s": 0.58, "quadrupole_coupling_mm_per_s": -5.38, "Vzz_1e21_V_per_m2": -12.2, "asymmetry": 0.3, "Vzz_axis": "at 41° to its shortest bond (to O)"}, "Gd2": {"isomer_shift_mm_per_s": 0.58, "quadrupole_coupling_mm_per_s": -6.62, "Vzz_1e21_V_per_m2": -15.0, "asymmetry": 0.47, "Vzz_axis": "at 46° to its shortest bond (to O)"}, "Gd3": {"isomer_shift_mm_per_s": 0.58, "quadrupole_coupling_mm_per_s": -4.95, "Vzz_1e21_V_per_m2": -11.2, "asymmetry": 0.76, "Vzz_axis": "at 44° to its shortest bond (to O)"}, "Gd4": {"isomer_shift_mm_per_s": 0.57, "quadrupole_coupling_mm_per_s": -6.09, "Vzz_1e21_V_per_m2": -13.8, "asymmetry": 0.23, "Vzz_axis": "at 42° to its shortest bond (to O)"}}, "mean_isomer_shift_mm_per_s": 0.58}, "structure": {"cell": {"a": 5.252, "b": 5.275, "c": 7.44, "alpha": 89.93, "beta": 89.93, "gamma": 89.73}, "sites": [["Gd", "1a", 0, 0, 0], ["Gd", "1a", 0.015, 0.069, 0.5011], ["Gd", "1a", 0.4961, 0.5654, 0.504], ["Gd", "1a", 0.5143, 0.4984, 0.0021], ["Al", "1a", 0.0066, 0.5342, 0.2513], ["Al", "1a", 0.0064, 0.5327, 0.7512], ["Al", "1a", 0.5073, 0.0323, 0.7516], ["Al", "1a", 0.5073, 0.0334, 0.252], ["O", "1a", 0.0799, 0.5454, 0.0004], ["O", "1a", 0.2251, 0.8164, 0.2892], ["O", "1a", 0.2276, 0.8134, 0.7127], ["O", "1a", 0.2897, 0.3172, 0.2912], ["O", "1a", 0.4335, 0.0496, 0.0005], ["O", "1a", 0.5758, 0.0242, 0.5026], ["O", "1a", 0.7264, 0.7527, 0.7901], ["O", "1a", 0.7247, 0.7513, 0.2121], ["O", "1a", 0.7851, 0.2536, 0.7883], ["O", "1a", 0.7903, 0.2501, 0.2127], ["O", "1a", 0.9352, 0.5206, 0.5016]], "relaxed_in": "r²SCAN", "starting_structure": "a calculated one from the Open Quantum Materials Database"}, "ground_state": {"method": "r²SCAN", "program": "dft", "energy_above_hull_meV_per_atom": 76, "magnetic_order": "antiferromagnetic", "kind_of_order_is_decided_in_this_method": false}, "notes_on_the_results": {"notes": ["No hyperfine field is given, since in our tests at Eu and Gd its contact part was 3 to 8 times the whole measured field.", "The remaining notes are on the crystal's structure and ground state.", "The magnetic order is undecided, since the lowest states are too close to rank with confidence."]}, "run_times": {"this_property": ["r²SCAN single point with electric field gradients (38 atoms, 98 k-points, spin-polarised): 1.9 min on 16 vCPUs (AMD EPYC)."]}}